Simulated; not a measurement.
{"formula": "Cs3Au2Br7", "space_group": "I4/mmm", "property": "relaxed structure and formation energy", "method": {"name": "r²SCAN+rVV10", "program": "dft"}, "notes": ["A learned potential took the relaxation's first steps, and DFT finished it. No distortion of lower symmetry was looked for, except any that an order of spins or orbitals brings, so the crystal may be unstable against one.", "The values with spin–orbit coupling rest on a further run, with no atom moved. All the others leave it out.", "The hull is built from a list of measured and predicted phases of these elements, in the same method. Most of those were relaxed by a learned potential and then loosely by DFT, which in a few left the potential's cell as it was.", "In our tests the cohesive energies of 22 transition metals missed by 0.4 eV per atom on average, and a compound carries its elements' errors in proportion.", "The states at the Fermi level are averaged over about 0.1 eV.", "A label such as Cs1 counts that element's sites, in the structure's order.", "The formation energy is relative to bcc Cs, fcc Au and solid Br₂.", "Our list of phases has no other structure of this formula, so none was compared."], "caution": "Some of these results are doubtful; see the notes after them.", "values": {"formation_energy_eV_per_atom": -1.163, "energy_above_hull_meV_per_atom": 36, "cohesive_energy_eV_per_atom": 2.86, "band_gap_eV": 0.0, "states_at_fermi_level_per_eV_per_atom": 0.13, "unenhanced_sommerfeld_coefficient_mJ_per_K2_per_mol_of_atoms": 0.3, "density_g_per_cm3": 5.52, "volume_Å3_per_atom": 33.87, "magnetic_order": "none", "formation_energy_with_spin_orbit_eV_per_atom": -1.157, "band_gap_with_spin_orbit_eV": 0.0, "states_at_fermi_level_with_spin_orbit_per_eV_per_atom": 0.13, "dimensions_of_bonding": 3, "is_polar": false, "nearest_neighbours_Å": {"Au–Br": 2.65, "Cs–Br": 3.58}, "neighbours": {"Cs1": "12 Br (8 at 3.72 and 4 at 3.82 Å) [CsBr₁₂ cuboctahedron]", "Cs2": "9 Br (1 at 3.58, 4 at 3.65 and 4 at 3.83 Å)", "Au": "6 Br (1 at 2.65, 1 at 2.68 and 4 at 2.70 Å) [AuBr₆ octahedron]", "Br1": "2 Au at 2.65 Å (180° apart) and 4 Cs at 3.82 Å", "Br2": "1 Au at 2.68 Å and 5 Cs (1 at 3.58 and 4 at 3.83 Å)", "Br3": "2 Au at 2.70 Å (176° apart) and 4 Cs (2 at 3.65 and 2 at 3.72 Å)"}, "lowest_mixture_of_other_formulas": [{"formula": "CsAuBr3", "space_group": "I4/mmm", "share_of_atoms": 0.833, "formation_energy_eV_per_atom": -1.028, "structure_is_from": "the Materials Project"}, {"formula": "CsBr", "space_group": "Pm-3m", "share_of_atoms": 0.167, "formation_energy_eV_per_atom": -2.06, "structure_is_from": "the Materials Project"}], "energy_above_that_mixture_meV_per_atom": 36}, "structure": {"cell": {"a": 5.402, "c": 27.849}, "sites": [["Cs", "2a", 0, 0, 0], ["Cs", "4e", 0, 0, 0.1799], ["Au", "4e", 0, 0, 0.4049], ["Br", "2b", 0, 0, 0.5], ["Br", "4e", 0, 0, 0.3086], ["Br", "8g", 0, 0.5, 0.0918]], "relaxed_in": "r²SCAN+rVV10", "before_relaxation": {"source": "a guess, made by putting other elements into a known structure and scaling its cell", "space_group": "I4/mmm", "cell": {"a": 5.54, "c": 28.72}, "sites": [["Cs", "2a", 0, 0, 0], ["Cs", "4e", 0, 0, 0.1802], ["Au", "4e", 0, 0, 0.4047], ["Br", "2b", 0, 0, 0.5], ["Br", "4e", 0, 0, 0.3095], ["Br", "8g", 0, 0.5, 0.092]]}}, "notes_on_the_results": {"notes": ["Through its 6 Br, Au shares corners with 5 Au (Au–Br–Au 176 to 180°). That count leaves out Cs.", "No lower state came from starting with parallel or opposed spins.", "In our runs, under 1% of the halogen-rich crystals that began from a measured structure were metals without moments. So the real crystal may distort, split its valences or take moments, and have a gap, though HSE06 seldom opened one in such a metal's own structure."], "on_the_method": {"known_error": "On compounds with a large volume per atom in our tests, it missed measured formation enthalpies by 0.06 eV per atom and volumes by 1.7% on average. Its competing phases and elements may have used any of our builds. Put on one zero, their energies agreed within 0.13 meV per atom in nine of ten, but about one magnetic run in fifty ended in another state."}}, "run_times": {"relaxation_and_ground_state": ["The learned potential PET-MAD, first guess at the structure, which DFT may not use (12 atoms): 11 s on 4 vCPUs (Intel Xeon).", "r²SCAN+rVV10 single point, 5 runs (12 atoms): from 16 s (64 k-points, light settings) to 46 s (64 k-points, spin-polarised, light settings) on 4 vCPUs (Intel Xeon), summing to 2.3 min.", "r²SCAN+rVV10 single point, 5 runs: from 6 s to 28 s (both of those: 24 atoms, 32 k-points, spin-polarised, light settings) on 16 vCPUs, summing to 79 s.", "r²SCAN+rVV10 relaxation (12 atoms, 100 k-points, 6 steps): 6 s on 16 vCPUs (AMD EPYC).", "r²SCAN+rVV10 single point with band energies (12 atoms, 100 k-points, bands at 65 k-points): 6 s on 16 vCPUs (AMD EPYC).", "r²SCAN+rVV10 single point with density of states (12 atoms, 64 k-points, 512-point k-mesh for the density of states): 16 s on 16 vCPUs (Intel Xeon).", "r²SCAN+rVV10+SOC single point with density of states (12 atoms, 64 k-points, 512-point k-mesh for the density of states): 64 s on 16 vCPUs (Intel Xeon).", "Together these used 55 vCPU-minutes."]}}